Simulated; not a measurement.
{"formula": "Cu4SnS4", "space_group": "Pnma", "property": "band gap", "method": {"name": "HSE06, without phonons or spin–orbit coupling, but for the values that name the coupling", "program": "dft", "known_error": "In our tests on 80 compounds of Cu or Ag, HSE06 missed the measured gap by 0.35 eV on average, and was usually too narrow."}, "notes": ["The change that spin–orbit coupling makes to the gap is from HSE06 made self-consistent with it.", "The remaining notes are on the crystal's structure and ground state.", "r²SCAN puts Cu's and Ag's filled d levels too high, so such a compound's gap is typically 0.6 to 1.1 eV too narrow, and can close."], "values": {"band_gap_eV": 0.58, "gap_type": "direct", "valence_top_at": "Γ", "conduction_bottom_at": "Γ", "least_direct_gap_eV": 0.58, "band_gap_with_spin_orbit_eV": 0.58, "least_direct_gap_with_spin_orbit_eV": 0.58}, "measured": ["Measured: band gap 0.92 eV (orthorhombic room-temperature phase, powder, 300 K, diffuse reflectance spectroscopy).", "Measured: band gap 0.92 eV."], "structure": {"cell": {"a": 13.453, "b": 7.608, "c": 6.429}, "sites": [["Cu", "4c", 0.0742, 0.25, 0.0997], ["Cu", "4c", 0.1663, 0.25, 0.435], ["Cu", "8d", 0.1664, 0.5132, 0.8849], ["Sn", "4c", 0.418, 0.25, 0.8865], ["S", "4c", 0.0904, 0.25, 0.7483], ["S", "4c", 0.419, 0.25, 0.2694], ["S", "8d", 0.1755, 0.0018, 0.2428]], "relaxed_in": "r²SCAN", "starting_structure": "a calculated one from the Materials Project"}, "ground_state": {"method": "r²SCAN", "program": "dft", "energy_above_hull_meV_per_atom": 55, "band_gap_eV": 0.0, "band_gap_with_spin_orbit_eV": 0.0, "magnetic_order": "none"}, "notes_on_the_results": {"notes": ["The structure was relaxed as a metal's, since r²SCAN leaves it no gap."]}, "run_times": {"this_property": ["HSE06 single point with band energies, 4 runs (36 atoms): from 41 s (18 k-points, bands at 6 k-points) to 4.4 min (24 k-points, bands at 4 k-points) on 32 vCPUs, summing to 8.4 min.", "HSE06 single point with band energies, 2 runs (36 atoms, 8 k-points, bands at 4 k-points): 86 s to 1.9 min each on 16 vCPUs (Intel Xeon).", "HSE06 single point, 2 runs (36 atoms): 89 s (18 k-points) and 3.8 min (24 k-points) on 32 vCPUs.", "HSE06 single point (36 atoms, 8 k-points): 5.5 min on 16 vCPUs (Intel Xeon).", "HSE06+SOC single point with band energies, 2 runs (36 atoms, 18 k-points): 14 min (bands at 2 k-points) and 17 min (bands at 5 k-points) on 16 vCPUs (AMD EPYC).", "Together these used 18 vCPU-hours."]}}